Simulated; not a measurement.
{"formula": "FeN", "space_group": "F-43m", "property": "band gap and magnetic moments under pressure", "method": {"name": "r²SCAN, from cells of slightly less and more volume with the shape and atoms relaxed, at 0 K", "program": "dft", "known_error": "In our tests of r²SCAN on nine mostly stiff crystals without moments, the gap's dE/d ln V was on average 1.0 eV from the measured one and its dE/dP 7 meV per GPa, though a soft crystal's error per GPa can be many times that, and those tests say nothing of a magnet's slopes."}, "notes": ["The remaining notes are on the crystal's structure and ground state.", "r²SCAN can choose the wrong magnetic order, or give one to a crystal that really has none."], "caution": "The crystal's structure or ground state is in some doubt; see the notes after the results.", "structure": {"cell": {"a": 4.44}, "sites": [["Fe", "4a", 0, 0, 0], ["N", "4c", 0.25, 0.25, 0.25]], "relaxed_in": "r²SCAN", "starting_structure": "a measured one from the Crystallography Open Database"}, "values": {"gap_slope_with_pressure_meV_per_GPa": -24.0, "gap_slope_with_log_volume_eV": 4.03, "least_direct_gap_slope_with_log_volume_eV": 3.1, "log_moment_slope_with_log_volume": 0.62, "hydrostatic_bulk_modulus_GPa": 168}, "measured": ["Measured on FeN (P63/mmc): bulk modulus 198 GPa (synchrotron powder XRD in a diamond anvil cell)."], "ground_state": {"method": "r²SCAN", "program": "dft", "energy_above_hull_meV_per_atom": 0, "band_gap_eV": 0.12, "magnetic_order": "antiferromagnetic"}, "notes_on_the_results": {"notes": ["With 1% less and more volume (steps of 0.01 in ln V), and the shape and atoms relaxed, in the same magnetic order, the pressure changes by +1.71 and −1.66 GPa, which is a bulk modulus of 168 GPa.", "The r²SCAN gap changes by −41 meV when squeezed and by +40 meV when stretched, so dE/d ln V is 4.03 eV and dE/dP is −24.0 meV per GPa.", "The least direct gap changes by −32 meV when squeezed and by +30 meV when stretched, so its dE/d ln V is 3.10 eV and its dE/dP is −18.4 meV per GPa.", "The integral of the spin density's size, which is 1.82 μB per atom, changes by −0.64% when squeezed and by +0.60% when stretched, so d ln m/d ln V is 0.62.", "The remaining notes are on the crystal's structure and ground state.", "Its volume ends 10% larger than in the measured structure from which it began, which is beyond the usual error.", "Calculated moments can open a gap as narrow as this crystal's in one that is really a metal, as r²SCAN's do in TaSe₂, though a real gap may also be wider."]}, "run_times": {"this_property": ["r²SCAN relaxation in a fixed cell, 5 runs (8 atoms, 432 k-points, spin-polarised, 1 step): 6 to 10 s each on 16 vCPUs, summing to 39 s.", "r²SCAN single point with band energies, 3 runs (8 atoms, 432 k-points, spin-polarised): from 11 s to 22 s (both of those: bands at 166 k-points) on 16 vCPUs, summing to 46 s.", "Together these used 23 vCPU-minutes."]}}